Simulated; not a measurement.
{"formula": "NiGe", "space_group": "Pnma", "property": "surface energy and work function", "of": {"face": "(0 0 1)", "termination": "Ge, with Ni at 0.61 Å beneath it as cut"}, "method": {"name": "r²SCAN on a slab", "program": "dft", "known_error": "In our r²SCAN tests, work functions were 0.2 eV too low on average and up to 0.7 (37 faces of 16 crystals), and five elements' mean surface energies within 21% of measurement; compounds' are untested."}, "notes": ["The slab has no spin, so any moment that Ni would take up at the face is left out.", "The surface stress is rough: in our test on one face of a metal, it went from 0.8 to 1.9 N/m with the mesh and the thickness.", "The cut breaks 21.8 Ni–Ge (2.32 to 2.49 Å), 10.9 Ge–Ge (2.84 Å) and 10.9 Ni–Ni (2.82 Å) bonds per nm², for the two new faces together.", "The slab is bare and stoichiometric. A learned potential (PET-OMat) chose its cut and starting positions, from which r²SCAN relaxed it. A reconstruction may have been missed, and no other thickness was tried."], "structure": {"cell": {"a": 5.295, "b": 3.464, "c": 5.794}, "sites": [["Ni", "4c", 0.0053, 0.25, 0.1925], ["Ge", "4c", 0.1904, 0.25, 0.5869]], "relaxed_in": "r²SCAN", "starting_structure": "a measured one from the Crystallography Open Database", "slab": {"atoms": 48, "thickness_A": 17.4, "surface_cell": {"a": 5.29, "b": 6.93, "gamma": 90.0}}}, "values": {"surface_energy_J_per_m2": 1.46, "work_function_eV": 4.54, "tensile_surface_stress_averaged_over_directions_N_per_m": 1.0, "outer_atoms_move_out_from_slab_middle_A": {"Ge": {"least": -0.11, "greatest": 0.03}}}, "ground_state": {"method": "r²SCAN", "program": "dft", "energy_above_hull_meV_per_atom": 0, "magnetic_order": "none"}, "notes_on_the_results": {"notes": ["Relaxing doubles the face's cell."]}, "run_times": {"this_property": ["The learned potential PET-OMat, screening and relaxations of candidate slabs, 3 runs (at most 112 atoms): from 31 s (1 face) to 3.7 min (14 faces) on 16 vCPUs (AMD EPYC), summing to 5.1 min.", "r²SCAN relaxation in a fixed cell, 3 runs (cell with vacuum, 4 steps): from 2.7 min (24 atoms, 55 k-points) to 13 min (48 atoms, 42 k-points) on 16 vCPUs, summing to 20 min.", "r²SCAN single point, 6 runs: from 26 s (8 atoms, 1,936 k-points) to 8.8 min (48 atoms, 88 k-points, cell with vacuum) on 16 vCPUs, summing to 13 min.", "Together these used 10 vCPU-hours.", "These runs were for 3 cuts of its faces together."]}}